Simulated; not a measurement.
{"formula": "CePt2Si2", "space_group": "P4/nmm", "property": "magnetic ground state among collinear orders", "method": {"name": "r²SCAN", "program": "dft", "known_error": "On compounds of Ce, Yb and the actinides in our tests, it told rightly whether a magnet has a net moment or is an antiferromagnet in 29 of 41, and gave moments to 30 of 43 that have no magnetic order."}, "notes": ["The moments are spins alone, and a site's is that within a sphere whose radius is about 0.4 of its atom's shortest bond.", "The values with spin–orbit coupling rest on a further run, with no atom moved and the spins started along c. All the others leave it out. A small change in Ce's spin doesn't show that the coupling matters little.", "r²SCAN leaves the 4f electron of trivalent Ce at the Fermi level, which can make an insulator a metal. A partly filled 4f shell has several states in r²SCAN, and a calculation can end in one that is up to 0.1 eV per atom above the lowest.", "r²SCAN can give a metal moments that are too large, or that the real one lacks, and can choose the wrong order.", "The moment on Ce is the spin alone, without the orbital moment, which opposes the spin and is usually larger."], "caution": "Some of these results are doubtful; see the notes after them.", "structure": {"origin_choice": 2, "cell": {"a": 4.271, "c": 9.774}, "sites": [["Ce", "2c", 0.25, 0.25, 0.2561], ["Pt", "2a", 0.75, 0.25, 0], ["Pt", "2c", 0.25, 0.25, 0.6208], ["Si", "2b", 0.75, 0.25, 0.5], ["Si", "2c", 0.25, 0.25, 0.8695]], "relaxed_in": "r²SCAN", "starting_structure": "a calculated one from the Materials Project"}, "values": {"magnetic_order": "antiferromagnetic", "kind_of_order_is_decided_in_this_method": true, "net_moment_μB_per_formula_unit": 0.0, "site_moments_μB": {"Ce": [0.86, -0.86]}, "with_spin_orbit": {"sizes_of_spin_moments_μB": {"Ce": 0.83}}, "without_it_on_the_same_k_points": {"sizes_of_spin_moments_μB": {"Ce": 0.85}}, "list_of_orders": [{"order": "the ground state's order (spins opposed in all of the Ce–Ce pairs at 4.27 Å, half at 5.64 Å and half at 5.85 Å)", "energy_meV_per_magnetic_atom": -19.1}, {"order": "spins opposed in half of the Ce–Ce pairs at 4.27 Å, half at 5.64 Å and half at 5.85 Å", "energy_meV_per_magnetic_atom": -9.6}, {"order": "spins opposed in none of the Ce–Ce pairs at 4.27 Å, none at 5.64 Å and all at 5.85 Å", "energy_meV_per_magnetic_atom": -9.1}, {"order": "spins opposed in none of the Ce–Ce pairs at 4.27 Å, all at 5.64 Å and all at 5.85 Å", "energy_meV_per_magnetic_atom": -8.6}, {"order": "parallel spins", "energy_meV_per_magnetic_atom": 0}]}, "measured": ["Measurements find no magnetic order, down to 0.06 K, by muon spin relaxation, on single crystals (Dalmas de Réotier et al., Physical Review B, 1997)."], "ground_state": {"method": "r²SCAN", "program": "dft", "energy_above_hull_meV_per_atom": 0}, "notes_on_the_results": {"notes": ["By their coarse meshes of k-points, the list's energies can be several meV off.", "Spins are opposed in all of the Ce–Ce pairs at 4.27 Å and in half at 5.64 Å. The spins form alternating (110) layers, 3.0 Å apart.", "This is the lowest state found from seven collinear starts. The list's distances and energies, per Ce, are from rougher runs with fewer k-points, on the structure relaxed from parallel spins. With the full k-points, and relaxed only where that promised a gain, this state lies 17.5 meV per Ce below parallel spins. Relaxing this order promised next to no gain, so its structure is the one to which the parallel start relaxed. The list leaves out further states, from −2.4 up."]}}